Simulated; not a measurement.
{"formula": "La2CuGaSe5", "space_group": "Cmc2_1", "property": "point defect", "of": {"defect": "interstitial H"}, "method": {"name": "HSE06 supercell at one k-point, with the atoms held where r²SCAN+rVV10 left them after a search in PBEsol, and corrected for its size", "program": "VASP 6.6.1, with our DFT code for the band gap and the permittivities, and pydefect 0.10.1 for the correction", "known_error": "Hydrogen's levels were 0.09 eV from measured ones on average in eight semiconductors."}, "notes": ["Charges from +1 to −1 were calculated, in a supercell of 54 atoms whose images lie 10.9 Å apart. There, at one mean-value k-point, away from Γ, VASP relaxed twelve defect structures with PBEsol, and then, with r²SCAN+rVV10, the best at each charge that the defect held. A relaxation stops, often at its first step in the second functional, once it is predicted to gain under 4 meV more in the first or 8 meV in the second, and that gain is counted. One that runs out of steps may have up to 50 meV left. The size correction (after Kumagai and Oba) uses a static permittivity of 16.7 to 18.6 by axis.", "Only its likeliest places were calculated, so a lower one may have been missed. Only the nearest neighbours are listed, so longer bonds may be left out.", "The remaining notes are on the crystal's structure and ground state.", "r²SCAN+rVV10 puts Cu's and Ag's filled d levels too high, so such a compound's gap is typically 0.6 to 1.1 eV too narrow, and can close."], "caution": "Some of these results are doubtful; see the notes after them.", "values": {"host_band_gap_eV": 1.4, "stable_charges": [1, -1], "transition_levels": [{"charges": "+1/-1", "above_valence_band_eV": 1.26, "below_conduction_band_eV": 0.14}]}, "structure": {"cell": {"a": 4.085, "b": 17.989, "c": 11.919}, "sites": [["La", "4a", 0, 0.1174, 0], ["La", "4a", 0, 0.1323, 0.3838], ["Cu", "4a", 0, 0.2457, 0.6018], ["Ga", "4a", 0, 0.4259, 0.2312], ["Se", "4a", 0, 0.0434, 0.6251], ["Se", "4a", 0, 0.2933, 0.0264], ["Se", "4a", 0, 0.3136, 0.3373], ["Se", "4a", 0, 0.3614, 0.6894], ["Se", "4a", 0, 0.4992, 0.903]], "relaxed_in": "r²SCAN+rVV10", "starting_structure": "a calculated one from the Alexandria database"}, "ground_state": {"method": "r²SCAN+rVV10", "program": "our DFT code", "energy_above_hull_meV_per_atom": 43, "magnetic_order": "none"}, "notes_on_the_results": {"notes": ["VASP then ran HSE06 on three of the defect's structures and on the perfect cell, with the atoms held. Those are the states that were stable in r²SCAN or might become so, and the hybrid hasn't tested any other charge. The valence-band top is the perfect cell's highest level, moved by r²SCAN's step from its k-point to the true top, and the gap of 1.4 eV is HSE06's by our DFT code.", "As the Fermi level rises through the gap, the defect's charge goes from +1 to −1. (+1/−1) lies 1.26 eV above the valence-band top and 0.14 eV below the conduction-band bottom. It takes more than one electron at once (negative U), and there the charge 0 lies 0.13 eV higher by a hydrogen-like estimate.", "Counting from the valence-band top, the study from r²SCAN+rVV10's energies, in the same gap, has (+1/−1) at 1.16 eV.", "At a charge of +1, it has 1 Se at 1.54 Å. At a charge of −1, it has 1 Ga at 1.69 Å and 1 La at 2.10 Å.", "Much of the conduction-band bottom lies on La, whose 4f levels r²SCAN+rVV10 misplaces, so the defect's levels are less sure than usual."]}, "run_times": {"this_property": ["Our DFT code, r²SCAN single point, 2 runs (18 atoms): 20 s (24 k-points) and 55 s (120 k-points) on 4 vCPUs (AMD EPYC).", "Our DFT code, r²SCAN single point with band energies (18 atoms, 81 k-points, bands at 86 k-points): 35 s on 16 vCPUs (AMD EPYC).", "Our DFT code, r²SCAN single point with band energies, 2 runs (18 atoms, 81 k-points, bands at 4 k-points): 42 to 49 s each on 4 vCPUs (AMD EPYC).", "Our DFT code, HSE06 single point (18 atoms, 60 k-points): 5.3 min on 32 vCPUs (AMD EPYC).", "Our DFT code, r²SCAN DFPT Γ-point phonons, permittivity and Born charges with their ground state (18 atoms, 81 k-points, 192-point k-mesh for the density and further k-points of its own for the field's response): 5.6 min on 16 vCPUs (AMD EPYC).", "pydefect, finite-size charge corrections, 14 runs: 2 s each on 4 vCPUs (AMD EPYC), summing to 28 s.", "Its runs, timed or not, include those on the perfect crystal, and the semilocal search for the defect's structures."]}}